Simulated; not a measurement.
{"formula": "TaNbC2", "space_group": "R-3m", "property": "orbital make-up of the electronic states", "method": {"name": "r²SCAN, with Löwdin's projections of the states", "program": "our DFT code", "known_error": "In our tests on 61 crystals, our DFT code and VASP agreed within 0.05 eV on a centre and 1 point on a share nine times in ten, but another choice of orbitals often changes a share by 10 to 60% of itself, and typically moves a centre by 0.1 eV, or by 0.3 for an early metal's d and 0.7 for a metal's p."}, "notes": ["Our DFT code projects the states on free atoms' orbitals, made orthogonal by Löwdin's method, and our own script averages over energy, so counts and shares are approximate.", "A shell's centre is the mean energy of the middle 80% of its filled states, over all its element's atoms, and its marks are the means around their 10% and 90% points. Its count includes its share of the bonds, so a formally empty shell has one too.", "Energies are from the Fermi level, and states are counted down to −17 eV. A shell may have gaps between its marks, so its centre is a mean and needn't be a level. Weight in a distant band can pull a mark far out, and the centre too.", "Densities of states are of both spins, and are converged to about 5%, except beside narrow peaks and in dips. Those at the Fermi level are averaged over about 0.1 eV, so beside a steep edge they take in its tail.", "The rest of the states lies in shells that aren't named, such as most elements' outer s, or in no orbital, as between the atoms. Most metals' empty p shells aren't projected on, so their neighbours' counts and shares take in part of that weight.", "These states are calculated without spin–orbit coupling, which would split Ta 5d."], "structure": {"cell": {"a": 3.162, "c": 15.501}, "sites": [["Ta", "3a", 0, 0, 0], ["Nb", "3b", 0, 0, 0.5], ["C", "6c", 0, 0, 0.2516]], "relaxed_in": "r²SCAN", "starting_structure": "a calculated one from the Materials Project"}, "values": {"filled_shells": {"Ta 5d": {"electrons_per_atom": 3.6, "centre_eV": null, "lower_mark_eV": null, "upper_mark_eV": -1.4}, "Nb 4d": {"electrons_per_atom": 3.9, "centre_eV": null, "lower_mark_eV": null, "upper_mark_eV": -0.8}, "C 2p": {"electrons_per_atom": 3.3, "centre_eV": -4.77, "lower_mark_eV": -6.8, "upper_mark_eV": -2.0}}, "states_at_the_fermi_level_per_eV_per_atom": 0.33, "mean_states_per_eV_per_atom_in_ranges_from_the_fermi_level": {"−1.5 to 0 eV": 0.28, "−0.3 to 0 eV": 0.31, "0 to 0.3 eV": 0.34, "0 to 1.5 eV": 0.42}, "shares_at_the_fermi_level_percent": {"Nb 4d": 44, "Ta 5d": 28, "C 2p": 23, "the rest": 4}, "states_at_the_fermi_level_per_eV_per_atom_of_its_element": {"Ta 5d": 0.37, "Nb 4d": 0.58, "C 2p": 0.15}}, "ground_state": {"method": "r²SCAN", "program": "our DFT code", "energy_above_hull_meV_per_atom": 18, "magnetic_order": "none"}, "notes_on_the_results": {"notes": ["Part of Ta 5d lies far down, among the s bands, which pull its lower mark down to −11.2 eV, and can pull its centre too, which comes out at −5.21 eV, so neither is given as a value.", "Part of Nb 4d lies far down, among the s bands, which pull its lower mark down to −10.4 eV, and can pull its centre too, which comes out at −4.67 eV, so neither is given as a value.", "Within 1.5 eV of the Fermi level the density of states, per eV and atom and averaged over about 0.1 eV, is highest (0.55) at +1.35 eV. Within 1.5 eV of the Fermi level it is lowest (0.21) at the lower end of that range.", "The remaining notes are on the crystal's structure and ground state.", "The crystal lies 18 meV per atom above another structure of this formula, one from our own calculations in space group P6_3/mmc."]}, "run_times": {"this_property": ["Our DFT code, r²SCAN single point with density of states (4 atoms, 13×13×13 k-mesh, 24×24×24 k-mesh for the density of states): 8 s on 16 vCPUs (AMD EPYC)."]}}